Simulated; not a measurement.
{"formula": "Ni2CrO2(BO3)", "space_group": "Pbam", "property": "electronic permittivity and Born charges", "method": {"name": "HSE06 perturbation theory, with the ions held, on the structure from r²SCAN+U (U = 2.4 eV on Ni and 1 eV on Cr), in its magnetic order", "program": "dft", "known_error": "In our tests of HSE06 on 15 magnetic insulators, beside four in which it gave no value or didn't finish, the electronic permittivity was typically 6% from the measured one, and no crystal's mean error was much over 10%, except in two compounds of Eu, whose values were 20 and 51% too high."}, "notes": ["The indices and the reflectance, at normal incidence, hold well below the gap and above the vibrations, and the polarisability is by Clausius and Mossotti's relation. A single permittivity is a mean over directions, and the single index and the reflectance follow from the mean electronic permittivity. The principal indices are listed lowest first, and the birefringence is their spread.", "Tensors have x along a and y in the plane of a and b, and a Born tensor is that of the atom at its site's listed position, with a row for each direction of the field. An element's sites are numbered in the structure's order.", "The structure's stability wasn't tested in HSE06.", "The remaining notes are on the crystal's structure and ground state.", "In our tests on oxides, the gap in r²SCAN with a U missed measured ones by 0.5 eV on average, and was about as often too wide as too narrow.", "r²SCAN+U can choose the wrong magnetic order, or give one to a crystal that really has none."], "values": {"electronic_permittivity": 4.18, "refractive_index": 2.04, "principal_refractive_indices": [2.014, 2.045, 2.073], "birefringence": 0.058, "reflectance_below_the_gap": 0.118, "electronic_polarisability_Å3_per_formula_unit": 10.3, "electronic_permittivity_tensor": [[4.3, 0, 0], [0, 4.06, 0], [0, 0, 4.18]], "born_charges_e": [{"site": "Ni1", "mean": 2.1, "tensor": [[2.45, 0.38, 0], [0.17, 1.85, 0], [0, 0, 1.99]]}, {"site": "Ni2", "mean": 2.15, "tensor": [[2.04, 0.03, 0], [0.09, 2.22, 0], [0, 0, 2.19]]}, {"site": "Ni3", "mean": 2.1, "tensor": [[2.28, -0.2, 0], [-0.11, 2.06, 0], [0, 0, 1.96]]}, {"site": "Cr", "mean": 3.24, "tensor": [[3.01, 0.18, 0], [0.25, 2.68, 0], [0, 0, 4.02]]}, {"site": "B", "mean": 2.37, "tensor": [[3.03, 0.05, 0], [-0.11, 3.32, 0], [0, 0, 0.76]]}, {"site": "O1", "mean": -1.96, "tensor": [[-1.94, 0.16, 0], [0.19, -1.68, 0], [0, 0, -2.26]]}, {"site": "O2", "mean": -2.16, "tensor": [[-2.2, -0.23, 0], [-0.27, -1.53, 0], [0, 0, -2.75]]}, {"site": "O3", "mean": -1.87, "tensor": [[-2.72, 0.01, 0], [-0.07, -1.62, 0], [0, 0, -1.28]]}, {"site": "O4", "mean": -1.93, "tensor": [[-1.84, 0.36, 0], [0.48, -2.67, 0], [0, 0, -1.27]]}, {"site": "O5", "mean": -1.92, "tensor": [[-1.87, -0.45, 0], [-0.35, -2.6, 0], [0, 0, -1.28]]}]}, "structure": {"cell": {"a": 9.227, "b": 12.109, "c": 2.991}, "sites": [["Ni", "2a", 0, 0, 0], ["Ni", "2d", 0, 0.5, 0.5], ["Ni", "4g", -0.0004, 0.2811, 0], ["Cr", "4h", 0.2408, 0.1138, 0.5], ["B", "4h", 0.2294, 0.8608, 0.5], ["O", "4g", 0.1099, 0.1431, 0], ["O", "4g", 0.1192, 0.577, 0], ["O", "4h", 0.1222, 0.3593, 0.5], ["O", "4h", 0.1525, 0.9591, 0.5], ["O", "4h", 0.1548, 0.762, 0.5]], "relaxed_in": "r²SCAN+U (U = 2.4 eV on Ni and 1 eV on Cr)", "starting_structure": "a calculated one from the Materials Project"}, "ground_state": {"method": "r²SCAN+U", "program": "dft", "energy_above_hull_meV_per_atom": 0, "magnetic_order": "antiferromagnetic"}, "run_times": {"this_property": ["HSE06 single point (36 atoms, 8 k-points, spin-polarised): 30 s on 16 vCPUs (AMD EPYC).", "HSE06 DFPT permittivity and Born charges with their ground state (36 atoms, 8 k-points, further k-points of its own for the field's response, spin-polarised): 14 min on 16 vCPUs (AMD EPYC).", "Together these used 3.9 vCPU-hours."]}}